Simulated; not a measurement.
{"material": "amorphous Si₅₀B₃₉Ge₁₁ oxide", "family": "silicate glasses and oxynitrides", "design": {"base": "Si", "second": "Ge", "second_percent": 11, "third": "B", "third_percent": 39, "fourth": null, "fourth_percent": 0, "nitrogen": 0}, "nominal_atomic_percent": {"B": 13.9, "Ge": 3.92, "O": 64.35, "Si": 17.83}, "method": "One cell of this glass, which learned potentials quenched from the melt and DFT then relaxed. One cell's values scatter about the glass's. Springs kept the hot anions from pairing. So fast a quench leaves more disorder than a real glass has, and the composition may really crystallise or unmix. VASP then calculated the cells in r²SCAN+rVV10 at one k-point, without spin. A learned potential proposes how the ions follow a strain or a field, and directions in which it slides are pinned. That can leave one cell's modulus a fifth too high. The moduli are Voigt's averages, an upper bound. Neighbours are counted within 1.32 times the cation's usual distance to its three nearest anions, and their means are over the cations. The mean bond length averages each kind of bond's median. The formation energy is from the elements' crystals and molecules, with no correction. The electrons' responses are plain r²SCAN's. The spectrum is of independent electrons on a finer mesh, with the empty bands raised by HSE06's shift. Tauc's line is fitted where α is 30,000 to 200,000 per cm, and no gap is given where it ends well below the cells' lowest transitions. The index is at 633 nm, from ε∞ in a finite field, with that spectrum's dispersion.", "check_against_measurements": {"summary": "Against measurements on dense films and bulk glasses of oxides and oxynitrides, this method's mean error, and its root-mean-square error in a change, were: density 1% low and 5% (45 cases); Young's modulus 18% low and 21% (29 cases); index 1% high and 3% (34 cases); dielectric constant κ 3% low and 37% (76 cases); Tauc gap 13% low and 23% (31 cases, and 1 with no value). Over amorphous materials of all sorts, they were 1% high and 2% for 50 bond lengths, and 1% high and 13% for 53 coordination numbers. No formation energy or thermal conductivity was compared.", "properties": {"density": {"bar": "met", "least_change_taken_as_resolved": "12%"}, "Young's modulus": {"bar": "missed, with an error in a change of 21% (23% among films), against a bar of 11% and 64% for predicting no change", "least_change_taken_as_resolved": "26%"}, "refractive index": {"bar": "missed, with an error in a change of 4.1% among films, against a bar of 3.5% and 19% for predicting no change", "least_change_taken_as_resolved": "7%"}, "dielectric constant κ": {"bar": "missed, with an error in a change of 37% (45% among films), against a bar of 15% and 90% for predicting no change", "least_change_taken_as_resolved": "57%"}, "Tauc gap": {"bar": "missed, with an error in a change of 23%, against a bar of 9% and 39% for predicting no change", "least_change_taken_as_resolved": "26%"}, "mean bond length": {"bar": "missed, with an error in a change of 2.7% among films, against a bar of 2% and 22% for predicting no change", "least_change_taken_as_resolved": "4%"}, "mean coordination number": {"bar": "missed, with an error in a change of 13% (15% among films), against a bar of 10% and 69% for predicting no change", "least_change_taken_as_resolved": "17%"}}}, "atoms_in_the_cell": {"B": 14, "Ge": 4, "O": 65, "Si": 18}, "density_g_per_cm3": 2.357, "youngs_modulus_gpa": 49.281, "mean_coordination": 3.611, "mean_bond_length_angstrom": 1.554, "formation_energy_ev_per_atom": -2.665, "static_dielectric_constant": 3.896, "refractive_index": 1.495, "tauc_gap_ev": 6.506, "bulk_modulus_gpa": 32.342, "shear_modulus_gpa": 19.775, "electronic_dielectric_constant": 2.211, "hse06_gap_between_levels_at_gamma_ev": 6.84, "failures": [], "structure_from_the_learned_potential": {"cubic_cell_side_angstrom": 11.189, "positions_angstrom": {"B": [[5.04, 7.883, 6.992], [1.386, 0.712, 4.131], [3.121, 0.815, 7.68], [4.136, 4.858, 1.186], [7.485, 6.999, 2.47], [3.417, 9.728, 7.877], [1.234, 2.102, 1.048], [9.415, 1.828, 11.043], [10.819, 9.103, 10.946], [9.98, 6.782, 10.785], [9.74, 6.003, 1.768], [3.591, 0.914, 5.216], [7.475, 0.91, 7.351], [0.55, 3.411, 7.784]], "Ge": [[0.792, 10.507, 1.805], [3.074, 1.395, 10.285], [8.883, 5.764, 8.352], [1.266, 6.09, 5.352]], "O": [[5.792, 1.437, 0.472], [3.574, 5.975, 0.648], [8.45, 4.101, 8.12], [0.113, 7.403, 5.201], [8.774, 6.942, 2.035], [0.827, 1.835, 4.675], [6.167, 8.399, 6.415], [2.925, 3.474, 4.642], [8.86, 8.191, 6.007], [0.442, 9.722, 10.04], [0.541, 4.565, 4.81], [8.716, 0.731, 7.876], [2.264, 2.478, 0.233], [11.167, 0.041, 7.986], [3.624, 8.417, 10.894], [7.568, 1.176, 4.527], [6.812, 5.862, 2.84], [2.268, 9.616, 1.65], [0.58, 11.006, 3.465], [5.878, 4.444, 7.979], [6.789, 2.067, 7.592], [2.145, 6.537, 9.655], [2.751, 0.492, 4.206], [9.887, 4.844, 2.455], [1.492, 3.357, 6.81], [10.194, 1.56, 9.964], [2.334, 1.3, 8.695], [10.578, 6.284, 0.728], [7.171, 10.779, 1.851], [5.128, 4.9, 4.627], [4.843, 6.532, 6.938], [6.149, 10.11, 4.124], [0.691, 3.005, 1.935], [6.847, 8.199, 2.484], [4.81, 6.422, 9.56], [6.894, 11.125, 6.58], [0.733, 4.39, 8.743], [0.759, 0.822, 0.916], [5.051, 4.092, 0.517], [4.93, 0.984, 5.057], [1.664, 6.292, 7.049], [4.008, 10.958, 7.908], [2.068, 9.618, 7.997], [7.513, 3.797, 4.386], [3.348, 4.718, 8.25], [3.778, 4.521, 2.448], [4.833, 9.689, 1.727], [10.035, 8.093, 10.45], [4.115, 8.605, 7.652], [10.129, 6.19, 7.207], [7.301, 2.288, 2.224], [2.752, 6.125, 4.41], [8.39, 0.979, 0.128], [7.59, 6.862, 7.926], [7.324, 6.197, 5.366], [6.895, 3.198, 10.038], [10.761, 9.483, 1.076], [2.981, 1.247, 6.409], [3.485, 11.033, 10.965], [9.676, 2.905, 0.651], [9.604, 2.473, 3.326], [4.417, 2.38, 9.791], [10.896, 8.674, 7.598], [10.668, 2.588, 7.693], [9.305, 5.879, 10.024]], "Si": [[6.366, 0.225, 5.072], [7.472, 7.429, 6.393], [3.642, 4.794, 4.02], [1.927, 5.473, 8.422], [10.322, 7.656, 6.494], [0.533, 9.787, 8.409], [10.28, 3.309, 2.101], [6.681, 5.176, 4.305], [10.16, 1.229, 8.387], [3.537, 6.855, 10.482], [7.18, 1.05, 1.195], [6.226, 9.676, 2.556], [3.577, 9.702, 0.705], [4.74, 5.526, 8.197], [5.544, 2.824, 10.853], [1.423, 3.238, 5.209], [7.018, 3.427, 8.432], [8.011, 2.453, 3.661]]}}, "structure_relaxed_by_dft": {"cubic_cell_side_angstrom": 11.187, "positions_angstrom": {"B": [[5.033, 7.882, 6.987], [1.38, 0.718, 4.126], [3.114, 0.83, 7.683], [4.135, 4.85, 1.186], [7.478, 6.992, 2.465], [3.422, 9.739, 7.875], [1.252, 2.111, 1.058], [9.441, 1.824, 11.05], [10.815, 9.103, 10.931], [9.981, 6.779, 10.771], [9.746, 5.997, 1.755], [3.589, 0.924, 5.207], [7.462, 0.907, 7.356], [0.539, 3.413, 7.787]], "Ge": [[0.785, 10.513, 1.794], [3.076, 1.399, 10.284], [8.881, 5.759, 8.341], [1.262, 6.08, 5.351]], "O": [[5.803, 1.439, 0.47], [3.565, 5.967, 0.65], [8.444, 4.098, 8.091], [0.113, 7.399, 5.193], [8.762, 6.925, 2.011], [0.818, 1.83, 4.691], [6.161, 8.393, 6.399], [2.917, 3.463, 4.644], [8.853, 8.194, 6.005], [0.456, 9.715, 10.03], [0.524, 4.554, 4.823], [8.702, 0.744, 7.888], [2.279, 2.492, 0.236], [11.158, 0.04, 7.975], [3.616, 8.417, 10.894], [7.57, 1.175, 4.536], [6.801, 5.86, 2.846], [2.26, 9.618, 1.646], [0.567, 11.013, 3.454], [5.872, 4.449, 7.994], [6.775, 2.069, 7.585], [2.131, 6.539, 9.658], [2.749, 0.507, 4.191], [9.905, 4.845, 2.458], [1.494, 3.357, 6.822], [10.203, 1.555, 9.96], [2.321, 1.315, 8.698], [10.585, 6.28, 0.715], [7.165, 10.774, 1.854], [5.129, 4.888, 4.634], [4.833, 6.53, 6.938], [6.138, 10.115, 4.123], [0.717, 2.996, 1.969], [6.851, 8.198, 2.502], [4.795, 6.426, 9.559], [6.883, 11.117, 6.583], [0.714, 4.397, 8.745], [0.775, 0.83, 0.903], [5.052, 4.089, 0.507], [4.932, 1.0, 5.048], [1.662, 6.292, 7.047], [4.006, 10.972, 7.92], [2.071, 9.628, 7.982], [7.522, 3.796, 4.388], [3.335, 4.713, 8.258], [3.789, 4.506, 2.45], [4.831, 9.678, 1.725], [10.031, 8.09, 10.434], [4.119, 8.613, 7.651], [10.127, 6.186, 7.195], [7.309, 2.282, 2.232], [2.75, 6.109, 4.406], [8.412, 0.98, 0.148], [7.583, 6.863, 7.927], [7.329, 6.19, 5.371], [6.906, 3.196, 10.032], [10.748, 9.492, 1.062], [2.977, 1.244, 6.403], [3.49, 11.033, 10.962], [9.717, 2.899, 0.662], [9.615, 2.469, 3.335], [4.428, 2.373, 9.778], [10.898, 8.67, 7.589], [10.657, 2.586, 7.682], [9.3, 5.871, 10.014]], "Si": [[6.361, 0.23, 5.074], [7.468, 7.428, 6.391], [3.644, 4.779, 4.021], [1.914, 5.476, 8.425], [10.318, 7.657, 6.486], [0.538, 9.787, 8.397], [10.302, 3.309, 2.117], [6.681, 5.17, 4.312], [10.155, 1.228, 8.382], [3.522, 6.856, 10.487], [7.187, 1.046, 1.198], [6.22, 9.67, 2.559], [3.574, 9.701, 0.705], [4.727, 5.526, 8.198], [5.551, 2.823, 10.845], [1.417, 3.231, 5.223], [7.013, 3.427, 8.425], [8.022, 2.449, 3.669]]}}, "run_times": ["melt and quench on the learned potential PET-MAD-S 1.6, 6 runs (101 atoms): 9,110 to 13,277 s each on 4 vCPUs (AMD EPYC).", "r²SCAN+rVV10 relaxation in VASP, 6 runs (101 atoms): 341 to 1,080 s each on 16 vCPUs (AMD EPYC, Intel Xeon).", "r²SCAN response to a field in VASP, 4 runs (101 atoms): 912 to 1,961 s each on 16 vCPUs (AMD EPYC, Intel Xeon).", "r²SCAN+rVV10 force constants in VASP, 4 runs (101 atoms): 913 to 1,557 s each on 16 vCPUs (AMD EPYC, Intel Xeon).", "r²SCAN+rVV10 elastic constants in VASP, 6 runs (101 atoms): 1,503 to 2,394 s each on 16 vCPUs (AMD EPYC, Intel Xeon).", "HSE06 levels in VASP, 4 runs (101 atoms): 127 to 172 s each on 16 vCPUs (AMD EPYC, Intel Xeon).", "r²SCAN optical spectrum in VASP, 4 runs (101 atoms): 406 to 581 s each on 16 vCPUs (AMD EPYC, Intel Xeon).", "r²SCAN response to a field in VASP (again, by damped steps, as the Born charges had missed their sum rule), 3 runs (101 atoms): 1,165 to 1,335 s each on 16 vCPUs (Intel Xeon)."]}